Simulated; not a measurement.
{"material": "Hf0.5Zr0.5O2 with Lu on 3.12% of the cation sites and Ta on 3.12% of the cation sites, stress-free", "series": ["Hf0.5Zr0.5O2 with 1 X on cation sites and 1 Ta on cation sites, in a cell of 32 formula units, stress-free: the element X changes", "Fluorite oxides with 1 Lu on cation sites and 1 Ta on cation sites, in a cell of 32 formula units, stress-free: the host changes", "Hf0.5Zr0.5O2 with n Lu on cation sites and n Ta on cation sites, in a cell of 32 formula units, stress-free: the number n changes"], "method": "Plane-wave PAW DFT in our DFT code, with static nuclei, in a neutral periodic cell of 32 formula units, Hf15Zr15LuTaO64. Structures were searched with the learned potential PET-MAD, which also proposed the steps, and relaxed on r²SCAN+rVV10's forces at the k-point (¼, ¼, ¼). Values in r²SCAN, PBEsol and LDA are each relaxed again in that functional, on its own lattice, and HSE06's are single points on the r²SCAN+rVV10 structures. Energies, gaps and charges are taken on four k-points that include Γ, after a search for lower electronic states, which also tries spin in the main method, and in the others if the gap is narrow. A gap is between the last filled and the first empty level there, a defect's included. The smooth cutoff is centred at 570 eV, or 510 eV in HSE06. The cell's edges are free and its angles held. The polar phase's long axis is a, its polar and spacer layers alternate along b, and its polar axis is c. Space groups are those of the pure oxides. The starting state was tested for a plateau by relaxing its atoms further, towards 0.001 eV/Å, and then its cell if they moved, and any fall of over 0.5 meV per formula unit was kept. The reversed states and any minimum on a route weren't tested so. The cations are in one fixed quasi-random arrangement. Coordinations are Hoppe's effective ones, with their weighted bond lengths. The dopants' and vacancies' sites aren't searched again in the reversed state, so it can differ in energy. Uniform reversal is a climbing elastic band on which the rows of anions along c are held in step, as is the ions' net shift along a and b. The atoms are otherwise free. A barrier is its top over the starting state. That top wasn't tested for a second unstable direction, so a lower way may lie beside it. The polarisation is half the charge that a reversal moves along c, by Berry phases. Those phases, and the images' and the reversed state's energies, are at (¼, ¼, ¼). The steepest slope is the field along c at which the band's own path would run downhill throughout. Nothing is relaxed in a field, so it only estimates the intrinsic coercive field. Real films switch by nuclei and moving walls, at lower fields. The free path holds no atoms, and its barrier depends on the cell's size. It was searched with PET-MAD, on which its way between the saddles rests. The other methods have only the saddle that is highest in the main one.", "known_errors": ["The checks against measurements give mean differences, for r²SCAN+rVV10 unless another method is named. Our marks were set beforehand. A value's is in brackets, and changes between compositions or stresses have to be within 50% of their size, with 80% going the right way.", "The polarisation by the tetragonal route, against spontaneous ones inferred from Y-doped HfO2 films: 12% off on 3 values (mark 20%). This met our marks.", "That polarisation, against √3 times the remanent one of (111) HfO2 films with Ce, Y or Zr: 2.1 times as large on 5 values (mark 20%); the changes are 46% off; 2 of 2 go the right way. This missed our marks. A remanent value counts only the part of a film that is polar and switches.", "The steepest slope of a uniform reversal's energy against its polarisation, on the route where it's least, against the coercive fields along c of (111) HfO2 films with Ce, Y or Zr: 7.7 times as large on 5 values (mark 50%). This missed our marks. Films switch by nuclei and moving walls.", "Barriers have no measured values. Other dopants weren't checked, nor the effects of vacancies or strain.", "VASP's r²SCAN+rVV10 differs by 4% on 22 barriers (of 74 meV per formula unit on average).", "In undoped crystals, on 24 barriers (of 106 meV per formula unit on average), the differences from the RPA are 5% for r²SCAN+rVV10, 7% for r²SCAN, 5% for PBEsol, 9% for LDA and 12% for HSE06.", "The free path is searched twice, the second time harder, and the lower sound one is kept. ", "Our DFT code warns that the Berry phases' mesh is coarse, but 2×2×4 k-points changed 15 polarisations by 0.3% at most.", "Another quasi-random arrangement of the dopants changed 48 uniform barriers by 11% on average, and 37 meV per formula unit at most."], "doubts": ["Some of these results are doubtful; see the notes after them."], "starting_state": {"r²SCAN+rVV10": {"a_b_c_A": [5.251, 5.041, 5.065], "volume_per_cation_site_A3": 33.52, "by_element": {"Lu": {"bond_A": 2.227, "bader_charge_e": 2.22}, "Hf": {"bond_A": 2.133, "bader_charge_e": 2.73}, "Zr": {"coordination": 6.7, "bond_A": 2.144, "bader_charge_e": 2.69}, "Ta": {"coordination": 6.6, "bond_A": 2.046, "bader_charge_e": 3.04}, "O": {"coordination": 3.4, "bond_A": 2.135, "bader_charge_e": -1.35}}, "mean_anion_shifts_from_fluorite_A": {"tetragonal_along_a": 0.354, "polar_along_c": 0.287, "antipolar_along_c": 0.283}}, "gap_eV": {"r²SCAN+rVV10": 4.19, "HSE06": 5.34}}, "uniform_reversal": {"by the tetragonal structure": {"motion": "The threefold oxygens go back through their fluorite sites, and the same layers end polar.", "barrier_meV_per_formula_unit": {"r²SCAN+rVV10": 59.4, "r²SCAN": 58.7, "PBEsol": 56.9, "LDA": 55.0, "HSE06": 56.3}, "polarisation_uC_per_cm2": {"r²SCAN+rVV10": 53.7, "r²SCAN": 51.7, "PBEsol": 54.3, "LDA": 56.6}, "steepest_slope_as_a_field_there_and_back_MV_per_cm": {"r²SCAN+rVV10": [14.4, 14.5], "r²SCAN": [14.1, 13.9], "PBEsol": [13.8, 13.8], "LDA": [14.5, 14.5]}, "reversed_state's_energy_meV_per_formula_unit": {"r²SCAN+rVV10": -0.6, "r²SCAN": -0.6, "PBEsol": -0.6, "LDA": -0.6}, "r²SCAN+rVV10": {"tetragonal_minimum": "yes", "anions'_mean_travel_against_the_cations_A": 0.573, "effective_charge_of_an_anion_over_that_travel_e": -1.96, "images": {"charge_switched_uC_per_cm2": [0.0, 7.3, 14.3, 21.8, 32.2, 40.2, 53.6, 66.8, 74.7, 85.3, 93.1, 100.1, 107.3], "energy_meV_per_formula_unit": [0.0, 8.4, 27.6, 48.4, 59.4, 56.3, 51.0, 56.0, 59.1, 48.6, 27.2, 7.9, -0.6], "largest_force_left_eV_per_A": 0.03}}, "top": {"r²SCAN+rVV10": {"a_b_c_A": [5.222, 5.07, 5.075], "volume_per_cation_site_A3": 33.59, "by_element": {"Lu": {"coordination": 7.1, "bond_A": 2.25, "bader_charge_e": 2.23}, "Hf": {"coordination": 6.3, "bond_A": 2.124, "bader_charge_e": 2.74}, "Zr": {"coordination": 6.4, "bond_A": 2.139, "bader_charge_e": 2.69}, "Ta": {"coordination": 5.3, "bond_A": 1.984, "bader_charge_e": 3.02}, "O": {"coordination": 3.2, "bond_A": 2.128, "bader_charge_e": -1.35}}, "mean_anion_shifts_from_fluorite_A": {"tetragonal_along_a": 0.296, "polar_along_c": 0.105, "antipolar_along_c": 0.074}}, "gap_eV": {"r²SCAN+rVV10": 4.3, "HSE06": 5.52}}}, "with the layers changing roles": {"motion": "The spacer layers turn polar as the polar ones turn into spacers. Halfway is the Pbcn structure, or the tetragonal one where the antipolar shift vanishes.", "barrier_meV_per_formula_unit": {"r²SCAN+rVV10": 92.4, "r²SCAN": 64.1, "PBEsol": 91.6, "LDA": 138.7, "HSE06": 49.2}, "HSE06_along_the_band": {"about": "The r²SCAN+rVV10 top is image 8, where the start is 0. HSE06 was run on each inner image whose r²SCAN+rVV10 energy over the start is positive and exceeds 80% of HSE06's at that top, and its highest counts as its top. Its own path wasn't relaxed.", "energy_by_image_meV_per_formula_unit": {"2": 30.7, "3": 45.6, "4": 39.4, "5": 25.4, "6": 12.9, "7": 26.7, "8": 44.2, "9": 49.2, "10": 32.8}}, "another_way": "In r²SCAN+rVV10 this band keeps an antipolar shift halfway, as the Pbcn structure does. A second band to the same state, begun by the tetragonal structure, has a barrier of 60.1 meV per formula unit. So this route's other values aren't for the lowest way to that state.", "polarisation_uC_per_cm2": {"r²SCAN+rVV10": 53.6, "r²SCAN": 51.7, "PBEsol": 54.2, "LDA": 56.5}, "steepest_slope_as_a_field_there_and_back_MV_per_cm": {"r²SCAN+rVV10": [15.4, 16.1], "r²SCAN": [12.2, 12.9], "PBEsol": [15.3, 15.8]}, "reversed_state's_energy_meV_per_formula_unit": {"r²SCAN+rVV10": -0.1, "r²SCAN": -0.1, "PBEsol": -0.1, "LDA": -0.3}, "no_field": "In LDA the band takes another way, or is too irregular for one.", "antipolar_shift_near_halfway_A": {"r²SCAN+rVV10": 0.39, "r²SCAN": 0.39, "PBEsol": 0.39, "LDA": 0.36}, "r²SCAN+rVV10": {"anions'_mean_travel_against_the_cations_A": 0.572, "effective_charge_of_an_anion_over_that_travel_e": -1.96, "images": {"charge_switched_uC_per_cm2": [0.0, 10.4, 21.8, 33.1, 43.7, 48.9, 53.5, 58.0, 64.4, 73.9, 84.7, 96.5, 107.2], "energy_meV_per_formula_unit": [0.0, 14.9, 50.3, 79.7, 90.1, 86.7, 83.3, 87.6, 92.5, 82.9, 52.5, -0.1], "largest_force_left_eV_per_A": 0.03}}, "top": {"r²SCAN+rVV10": {"a_b_c_A": [5.548, 5.015, 5.145], "volume_per_cation_site_A3": 35.79, "by_element": {"Lu": {"coordination": 6.0, "bond_A": 2.202, "bader_charge_e": 2.23}, "Hf": {"coordination": 5.8, "bond_A": 2.082, "bader_charge_e": 2.73}, "Zr": {"coordination": 5.7, "bond_A": 2.098, "bader_charge_e": 2.7}, "Ta": {"coordination": 5.7, "bond_A": 1.984, "bader_charge_e": 3.05}, "O": {"coordination": 2.9, "bond_A": 2.088, "bader_charge_e": -1.36}}, "mean_anion_shifts_from_fluorite_A": {"tetragonal_along_a": 0.493, "polar_along_c": -0.066, "antipolar_along_c": 0.314}}, "gap_eV": {"r²SCAN+rVV10": 4.62, "HSE06": 5.78}}}, "across the cation planes": {"motion": "The threefold oxygens go on through a plane of cations, by the Pbcm structure. That moves charge the opposite way to the other two routes.", "barrier_meV_per_formula_unit": {"r²SCAN+rVV10": 148.7, "r²SCAN": 162.1, "PBEsol": 151.5, "LDA": 146.5, "HSE06": 181.1}, "polarisation_uC_per_cm2": {"r²SCAN+rVV10": 67.4, "r²SCAN": 68.7, "PBEsol": 67.1, "LDA": 66.8}, "steepest_slope_as_a_field_there_and_back_MV_per_cm": {"r²SCAN+rVV10": [16.0, 16.1], "r²SCAN": [17.0, 17.2], "PBEsol": [16.8, 17.1], "LDA": [17.7, 18.4]}, "reversed_state's_energy_meV_per_formula_unit": {"r²SCAN+rVV10": 0.6, "r²SCAN": 0.6, "PBEsol": 0.6, "LDA": 0.4}, "r²SCAN+rVV10": {"anions'_mean_travel_against_the_cations_A": 0.693, "effective_charge_of_an_anion_over_that_travel_e": -2.03, "images": {"charge_switched_uC_per_cm2": [0.0, 8.3, 19.0, 33.0, 49.4, 67.5, 85.6, 101.7, 115.6, 126.5, 134.9], "energy_meV_per_formula_unit": [0.0, 38.8, 85.4, 130.4, 148.6, 130.6, 86.4, 39.7, 9.8, 0.6], "largest_force_left_eV_per_A": 0.04}}, "top": {"r²SCAN+rVV10": {"a_b_c_A": [5.277, 4.989, 4.966], "volume_per_cation_site_A3": 32.68, "by_element": {"Lu": {"coordination": 6.4, "bond_A": 2.225, "bader_charge_e": 2.21}, "Hf": {"coordination": 6.2, "bond_A": 2.118, "bader_charge_e": 2.72}, "Zr": {"coordination": 6.1, "bond_A": 2.127, "bader_charge_e": 2.68}, "Ta": {"coordination": 5.8, "bond_A": 2.007, "bader_charge_e": 3.02}, "O": {"coordination": 3.1, "bond_A": 2.107, "bader_charge_e": -1.35}}, "mean_anion_shifts_from_fluorite_A": {"tetragonal_along_a": 0.372, "polar_along_c": 0.621, "antipolar_along_c": 0.62}}, "gap_eV": {"r²SCAN+rVV10": 4.24, "HSE06": 5.34}}}}, "easiest_uniform_route": {"r²SCAN+rVV10": "by the tetragonal structure or with the layers changing roles (within 2 meV)", "note": "r²SCAN+rVV10 counts the second band with the layers changing roles. The other methods have only the first bands."}, "lowest_free_path_found": {"search": "PET-MAD relaxed 14 paths, towards 3 reversed states. The one that was kept, by its r²SCAN+rVV10 top, began as the route by the tetragonal structure, taken as a moving front. It has 2 high summits in PET-MAD, of which r²SCAN+rVV10 refined 2. No path began from the second, lower band with the layers changing roles, which might have led to a lower one.", "barrier_meV_per_formula_unit": {"r²SCAN+rVV10": 54.5, "r²SCAN": 54.6, "PBEsol": 51.9, "LDA": 46.6, "HSE06": 52.7}, "r²SCAN+rVV10": {"barrier_eV_per_cell": 1.74, "barrier_over_the_lowest_uniform_one": 0.92, "rows_of_oxygen_at_the_top": {"under a fifth of the way": 0, "on their way": 8, "over four fifths of the way": 0}}, "top": {"r²SCAN+rVV10": {"a_b_c_A": [5.21, 5.069, 5.073], "volume_per_cation_site_A3": 33.49, "by_element": {"Lu": {"coordination": 7.4, "bond_A": 2.261, "bader_charge_e": 2.23}, "Hf": {"coordination": 6.4, "bond_A": 2.128, "bader_charge_e": 2.74}, "Zr": {"coordination": 6.5, "bond_A": 2.145, "bader_charge_e": 2.7}, "Ta": {"coordination": 5.7, "bond_A": 2.001, "bader_charge_e": 3.03}, "O": {"coordination": 3.2, "bond_A": 2.134, "bader_charge_e": -1.36}}, "mean_anion_shifts_from_fluorite_A": {"tetragonal_along_a": 0.287, "polar_along_c": 0.088, "antipolar_along_c": 0.055}}, "gap_eV": {"r²SCAN+rVV10": 4.39, "HSE06": 5.56}}}, "changes": {"from": "Hf0.5Zr0.5O2, stress-free", "the barrier to uniform reversal by the tetragonal structure, in meV per formula unit": {"r²SCAN+rVV10": -2.8, "r²SCAN": -2.4, "LDA": -1.9, "HSE06": -3.1, "methods_agree_on_the_sign": "too close to tell"}, "the barrier to uniform reversal with the layers changing roles, in meV per formula unit": {"r²SCAN+rVV10": -5.9, "r²SCAN": -6.0, "PBEsol": -5.7, "LDA": -6.0, "HSE06": -5.1, "methods_agree_on_the_sign": "yes"}, "the barrier to uniform reversal across the cation planes, in meV per formula unit": {"r²SCAN+rVV10": 0.5, "r²SCAN": 0.3, "PBEsol": -0.9, "LDA": -1.8, "HSE06": -0.4, "methods_agree_on_the_sign": "too close to tell"}, "the barrier on the lowest free path found, in meV per formula unit": {"methods_agree_on_the_sign": "yes", "note": "The two paths lead to different reversed states, by different routes, which the methods can rank differently."}, "the polarisation that reverses by the tetragonal structure, in μC/cm²": {"r²SCAN+rVV10": -0.1, "r²SCAN": -0.3, "PBEsol": -0.2, "LDA": -0.1, "methods_agree_on_the_sign": "too close to tell"}, "the polarisation that reverses across the cation planes, in μC/cm²": {"r²SCAN+rVV10": 0.1, "r²SCAN": 0.2, "PBEsol": 0.1, "LDA": 0.1, "methods_agree_on_the_sign": "too close to tell"}}, "r²SCAN+rVV10_structure_at_the_top_by_the_tetragonal_structure": {"cell_A": [[10.444, 0.0, 0.0], [0.0, 10.14, 0.0], [0.0, 0.0, 10.15]], "fractional_positions": {"Lu": "0.0033 0.0012 0.0149", "Hf": "0.0078 0.0050 0.5125; 0.9974 0.2468 0.7607; 0.0052 0.5061 0.5134; 0.9925 0.7510 0.2641; 0.2576 0.2480 0.5114; 0.2566 0.7455 0.5103; 0.4956 0.2462 0.2630; 0.4943 0.2467 0.7627; 0.5079 0.5043 0.0095; 0.5089 0.4985 0.5127; 0.4973 0.7470 0.2581; 0.7464 0.0011 0.7643; 0.7562 0.2458 0.0103; 0.7568 0.2469 0.5150; 0.7564 0.7514 0.0109", "Zr": "0.9924 0.2483 0.2620; 0.9997 0.5008 0.0120; 0.9955 0.7513 0.7659; 0.2436 0.0021 0.2609; 0.2437 0.0015 0.7613; 0.2523 0.2441 0.0077; 0.2448 0.5018 0.7622; 0.2546 0.7510 0.0126; 0.5047 0.0030 0.0126; 0.5051 0.0002 0.5112; 0.4937 0.7476 0.7608; 0.7455 0.0059 0.2617; 0.7440 0.5042 0.2626; 0.7468 0.5008 0.7631; 0.7542 0.7504 0.5143", "Ta": "0.2429 0.5023 0.2576", "O": "0.1457 0.1330 0.1429; 0.1032 0.1387 0.3926; 0.1496 0.1297 0.6369; 0.1093 0.1372 0.8864; 0.0896 0.3898 0.1577; 0.1686 0.3944 0.3981; 0.0932 0.3808 0.6450; 0.1568 0.3875 0.9029; 0.1535 0.6239 0.1446; 0.1015 0.6358 0.3906; 0.1491 0.6301 0.6394; 0.1008 0.6322 0.8947; 0.1020 0.8740 0.1572; 0.1628 0.8920 0.4113; 0.0894 0.8867 0.6546; 0.1564 0.8807 0.8991; 0.3951 0.1243 0.1383; 0.3532 0.1140 0.3904; 0.3989 0.1199 0.6386; 0.3552 0.1172 0.8886; 0.3320 0.3685 0.1632; 0.4148 0.3555 0.4114; 0.3416 0.3626 0.6568; 0.4088 0.3625 0.9084; 0.3972 0.6159 0.1401; 0.3447 0.6077 0.3829; 0.3986 0.6190 0.6330; 0.3530 0.6179 0.8886; 0.3480 0.8663 0.1547; 0.4118 0.8525 0.4080; 0.3404 0.8628 0.6536; 0.4063 0.8634 0.9053; 0.6439 0.1356 0.1402; 0.6031 0.1320 0.3898; 0.6494 0.1304 0.6409; 0.6033 0.1338 0.8907; 0.5835 0.3906 0.1588; 0.6627 0.3861 0.4069; 0.5917 0.3836 0.6558; 0.6582 0.3881 0.9079; 0.6475 0.6345 0.1389; 0.5979 0.6296 0.3883; 0.6483 0.6284 0.6387; 0.6028 0.6341 0.8898; 0.5939 0.8872 0.1549; 0.6592 0.8861 0.4033; 0.5925 0.8841 0.6538; 0.6548 0.8879 0.9048; 0.8885 0.1266 0.1434; 0.8535 0.1193 0.3938; 0.9000 0.1191 0.6405; 0.8517 0.1216 0.8864; 0.8393 0.3721 0.1470; 0.9120 0.3675 0.4037; 0.8428 0.3643 0.6529; 0.9081 0.3632 0.9001; 0.8994 0.6235 0.1415; 0.8512 0.6203 0.3923; 0.8998 0.6181 0.6429; 0.8502 0.6151 0.8948; 0.8437 0.8672 0.1542; 0.9109 0.8672 0.4042; 0.8411 0.8667 0.6523; 0.8977 0.8613 0.8988"}}, "notes_on_the_results": {"doubts": ["In LDA the band with the layers changing roles turns sharply at its highest image, which thus wasn't climbing when the band ended. So that barrier is only that image's height, and may be no saddle's."]}, "run_times": ["tighter r²SCAN+rVV10 relaxations of the phases in our DFT code, 15 runs (96 atoms): 63 to 224 s each on 8 vCPUs (AMD EPYC, Intel Xeon).", "one route's r²SCAN+rVV10 relaxations and elastic bands in our DFT code, with starts and steps from PET-MAD, 4 runs (96 atoms): 661 to 1,328 s each on 8 vCPUs (AMD EPYC, Intel Xeon).", "a search for paths with PET-MAD, and its r²SCAN+rVV10 saddles in our DFT code, 2 runs (96 atoms): 685 to 1,100 s each on 16 vCPUs (AMD EPYC, Intel Xeon 6975P-C).", "r²SCAN+rVV10 single points in our DFT code, with a search for lower electronic states and Bader charges (96 atoms): 872 s on 16 vCPUs (AMD EPYC).", "the phases, bands and saddle relaxed again in r²SCAN, in our DFT code, with steps from PET-MAD (96 atoms): 1,544 s on 8 vCPUs (AMD EPYC).", "tighter r²SCAN relaxations of the phases in our DFT code (96 atoms): 879 s on 8 vCPUs (Intel Xeon).", "r²SCAN single points in our DFT code, with a search for lower electronic states (96 atoms): 686 s on 16 vCPUs (Intel Xeon).", "the phases, bands and saddle relaxed again in PBEsol, in our DFT code, with steps from PET-MAD (96 atoms): 2,881 s on 8 vCPUs (Intel Xeon).", "tighter PBEsol relaxations of the phases in our DFT code (96 atoms): 736 s on 8 vCPUs (Intel Xeon).", "PBEsol single points in our DFT code, with a search for lower electronic states (96 atoms): 110 s on 16 vCPUs (AMD EPYC).", "the phases, bands and saddle relaxed again in LDA, in our DFT code, with steps from PET-MAD (96 atoms): 4,961 s on 8 vCPUs (Intel Xeon).", "tighter LDA relaxations of the phases in our DFT code (96 atoms): 165 s on 8 vCPUs (Intel Xeon).", "LDA single points in our DFT code, with a search for lower electronic states (96 atoms): 67 s on 16 vCPUs (AMD EPYC).", "HSE06 single points in our DFT code, with a search for lower electronic states, 2 runs (96 atoms): 81 s each on one H100.", "r²SCAN+rVV10 single points in our DFT code, with a search for lower electronic states and Berry phases (96 atoms): 1,186 s on 16 vCPUs (AMD EPYC).", "r²SCAN single points in our DFT code, with a search for lower electronic states and Berry phases (96 atoms): 910 s on 16 vCPUs (AMD EPYC).", "PBEsol single points in our DFT code, with a search for lower electronic states and Berry phases (96 atoms): 257 s on 16 vCPUs (AMD EPYC).", "LDA single points in our DFT code, with a search for lower electronic states and Berry phases (96 atoms): 265 s on 16 vCPUs (AMD EPYC).", "r²SCAN+rVV10 single points in our DFT code, with a search for lower electronic states, 3 runs (96 atoms): 149 to 288 s each on 16 vCPUs (AMD EPYC, Intel Xeon 6975P-C, Intel Xeon Platinum 8488C)."]}